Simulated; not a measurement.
{"what": "the F 1s, Si 2p and O 1s XPS lines at a defect", "defect": "a dangling bond on Si, backed by three Si (a model of the Pb1 centre)", "passivant": "F", "place": "0.6 Å into the Si from interface 2, Si(001) under nitrided SiO₂", "stack": "nitrided SiO₂ on Si(001)", "series": ["XPS lines: F on the dangling bonds in a stack of nitrided SiO₂ on Si(001)"], "model": "The clean cell has 262 atoms and is 12.2 × 12.2 Å in the plane. It repeats 18 Å of Si and 12 Å of amorphous SiO₂, with no vacuum. In the plane the Si has r²SCAN's lattice constant (a = 5.444 Å). The film is one small, fully bonded network of about 2.3 g/cm³, which stands in for the glass. It has six N atoms near interface 1 and three near interface 2, but its band edges and permittivity are taken as the pure oxide's. The channel's atoms with one, two and three bonds to O or N number 4, 4 and 2 at interface 1, and 4, 6 and 1 at interface 2. The cell is one of 48 networks that were annealed by switching bonds under a model of springs, with five H atoms on chosen sorts of site. The learned potential PET-MAD relaxed the lowest, and r²SCAN chose among eight for a low energy, a clean gap, a small field in the channel and a usual density. The cell was aged until 47 anneals and pushes with PET-MAD proposed nothing that r²SCAN put 0.01 eV lower. r²SCAN then relaxed its atoms and its period. A real interface has many local structures, and this is only one.", "method": "XPS binding energies by ΔSCF in VASP 6.6.1, with plane waves to 420 eV and PAW potentials, in the screened hybrid HSE06, the meta-GGA r²SCAN and the GGA PBEsol, each self-consistent. A binding energy is the total energy with one core electron taken from one atom, less the ground state's, with the atoms held. The valence electrons relax about the hole. The hole is spherical and has no spin, and the other core electrons are frozen, so there are no multiplets, spin–orbit splittings, satellites or widths. The structures were relaxed beforehand in our DFT code's HSE06. The runs have the one k-point (¼, ¼, ¼). The electron leaves the cell, and the hole's periodic images are removed by this study's own solution of Komsa and Pasquarello's model, with the layers' calculated optical permittivities. That leaves a lone hole at its nearest interface, with the thick layer on each side going on for ever, and with any layer of under 8.5 Å between them as it is. No layer has free carriers. The defect has the lowest form that a search found near its site, from starts that were built by rule or proposed by learned potentials. It's named as it was built, and its bonds show what it became. Only a few of the added and near atoms have a hole. Most near ones were picked for a bond to an added atom or for the largest change of their potential in our DFT code, so they aren't typical. Each charge has the spin that a search for lower electronic states found in our DFT code, and keeps it with the hole. Of the charges that stayed at the defect, those given are up to three that HSE06 has lowest as the Fermi level crosses the gap of Si, with the one at its top, and the neutral one of a bare O vacancy. None under −4 was tried, and those over +4 only for some impurities and added protons. The defect's own images are removed by that model too, with static permittivities, and its cell is lined up with the clean stack at the far atoms. The PAW files are F, H, N, O and Si_GW. VASP's warning from BRMIX comes once, as a charged cell's run starts from neutral atoms' densities, and is harmless there. Where mixing didn't settle, a run went on by direct minimisation, and any error from FEXCP is that first try's.", "known_errors": "Against measurements, this study's HSE06 values (r²SCAN's at metals) were off on average by 0.32 eV (28.4%) in 55 shifts of atoms at interfaces or defects (with the right sign in 50 of the 51 of 0.3 eV or more), 0.33 eV (12.1%) in 16 shifts between layers (with the right sign in 16 of the 16 of 0.3 eV or more) and 0.42 eV (42% of a typical shift of 1 eV) in 38 lines counted from another element's or from a metal's Fermi level. Our marks are 25% with nine right signs in ten for each of the first two groups, and 0.5 eV for the third. By those, the first misses. Without GeO₂'s values, whose miss led us to change Ge's PAW file, the first group was 0.29 eV (26.6%) off, and the first misses. 49 more measured values have no calculated one. A measured peak's assignment to a bonding is itself often inferred, and some were measured on another shell, as Ga's and Ge's 3d. Of the shifts in the first two groups, Si's 36 were 0.20 eV (10.8%) off; O's 12 were 0.50 eV (32.1%) off. As a test of the frozen core, HSE06's shifts between gas molecules were set against all-electron ΔSCF in PySCF: F 1s was, on average over 9 shifts, 0.05 eV (3%) off, mostly too large; Si 2p was, on average over 5 shifts, 0.26 eV (12%) too large; O 1s was, on average over 15 shifts, 0.02 eV (1%) off. In r²SCAN, a cell of twice the area moved six shifts in three clean stacks by up to 0.04 eV (4% of a shift of 1 eV), and a 4 × 4 mesh of k-points by up to 0.01. A shift between two layers includes this model's interface dipole. Its error can only be judged from the band offsets, which have the functional's own error too. Over this study's defects the size checks average 0.02, 0.03 and 0.07 eV at charges 0, ±1 and ±2 (about 9, 3 and 6% of the initial-state changes), though far-reaching forms have none. At ±3 and ±4, where few have one, the correction for the defect's images averages 0.4 eV (25%). No higher charge has one, so those are the least sure. ", "conventions": "A shift is positive where the binding energy is higher, and counts from a layer's mean line in the clean stack: Si 2p from that of the Si and O 1s from that of the amorphous SiO₂. A mean line is that of the layer's regular inner atoms, with their mean initial state and the mean screening of up to three of them. A shift's initial-state part is that of the core's Kohn–Sham level in the ground state, and its final-state part is the rest, which comes from how the hole is screened. Each binding energy is calculated as a difference from the same line in a gas, and put on an absolute scale by the measured F 1s at 694.23 eV in HF (as given in Huang, J. Chem. Theory Comput., 20, 7990, 2024), Si 2p at 107.3 eV in SiH₄ (as given in Ozaki, arXiv:1607.05544, 2016) and O 1s at 539.9 eV in H₂O (as given in Huang, J. Chem. Theory Comput., 20, 7990, 2024). A shift uses no measured value. The valence edge of Si is its bulk's, at the layer's middle in the clean stack, in each functional's own bands, and a crystal's includes spin–orbit coupling. Its distance from this cell's last filled level is our DFT code's, with r²SCAN's for PBEsol. A measurement from the Fermi level is higher by that level's height over the edge. An IAO charge is an atom's charge in our DFT code's intrinsic atomic orbitals, in HSE06, without the hole. Atoms keep their numbers in the clean stack. A depth counts from the plane that divides two layers, which an interface's own atoms can lie on either side of. Both interfaces are Si(001) under nitrided SiO₂. Added atoms follow the last. A change is an atom's binding energy with the defect, less its own in the clean stack. Places in Å count from the defect's centre, with z across the layers.", "mean_lines_of_the_clean_stack": [{"line": "Si 2p", "layer": "Si", "inner_atoms": 90, "of_which_a_hole_counts_in_the_mean": 1, "shift_eV": "the zero", "Si 2p binding energy from the valence edge of Si, eV": {"HSE06": 99.14, "r²SCAN": 99.28, "PBEsol": 99.6}, "standard_deviation_of_their_initial_state_shifts_in_PBEsol_eV": 0.07, "slope_of_the_layer's_initial_state_shifts_along_z_in_PBEsol_eV_per_nm": 0.01, "part of the line that is screening by the other layers, in the continuum model, eV": 0.02}, {"line": "Si 2p", "layer": "amorphous SiO₂", "inner_atoms": 15, "of_which_a_hole_counts_in_the_mean": 3, "shift_eV": {"HSE06": 4.03, "r²SCAN": 4.15, "PBEsol": 3.76}, "Si 2p binding energy from the valence edge of Si, eV": {"HSE06": 103.17, "r²SCAN": 103.43, "PBEsol": 103.36}, "standard_deviation_of_their_initial_state_shifts_in_PBEsol_eV": 0.15, "slope_of_the_layer's_initial_state_shifts_along_z_in_PBEsol_eV_per_nm": -0.05, "part of the line that is screening by the other layers, in the continuum model, eV": -0.24}, {"line": "O 1s", "layer": "amorphous SiO₂", "inner_atoms": 36, "of_which_a_hole_counts_in_the_mean": 3, "shift_eV": "the zero", "O 1s binding energy from the valence edge of Si, eV": {"HSE06": 532.2, "r²SCAN": 532.53, "PBEsol": 532.69}, "standard_deviation_of_their_initial_state_shifts_in_PBEsol_eV": 0.14, "slope_of_the_layer's_initial_state_shifts_along_z_in_PBEsol_eV_per_nm": -0.05, "part of the line that is screening by the other layers, in the continuum model, eV": -0.22}], "the_same_atoms_in_the_clean_stack": [{"atom": "Si5", "place": "0.6 Å into the Si from interface 2", "bonds_angstrom": {"H136": 1.485, "Si15": 2.332, "Si14": 2.336, "Si1": 2.357}, "iao_charge": 0.0, "Si 2p shift, eV": {"HSE06": 0.15, "r²SCAN": 0.18, "PBEsol": 0.11}, "parts_of_PBEsol's_shift_eV": {"initial_state": -0.27, "final_state": 0.38}}, {"atom": "O239", "place": "2.9 Å into the amorphous SiO₂ from interface 2", "bonds_angstrom": {"Si175": 1.594, "Si179": 1.603}, "bond_angles_degrees": [168], "iao_charge": -0.92, "O 1s shift, eV": {"HSE06": 0.24, "r²SCAN": 0.23, "PBEsol": 0.23}, "parts_of_PBEsol's_shift_eV": {"initial_state": 0.21, "final_state": 0.02}}], "with_the_defect": [{"charge": "0", "net_spin_moment_mu_B": 0, "Fermi levels at which our DFT code's HSE06 has it lowest of the charges that stayed at the defect, in eV over the valence edge of Si where that layer comes nearest, in a gap of 1.13 eV": [0.0, 1.13], "place": "at interface 2", "new_bonds_angstrom": {"Si5–F263": 1.61}, "atoms_with_a_hole": [{"atom": "F263", "which": "added", "place": "0.7 Å into the amorphous SiO₂ from interface 2", "bonds_angstrom": {"Si5": 1.61}, "iao_charge": -0.54, "F 1s binding energy from the valence edge of Si, eV": {"HSE06": 685.04, "r²SCAN": 685.38, "PBEsol": 685.46}}, {"atom": "Si5", "which": "bonded to the added F", "place": "0.6 Å into the Si from interface 2", "bonds_angstrom": {"F263": 1.61, "Si15": 2.329, "Si14": 2.341, "Si1": 2.366}, "iao_charge": 0.55, "Si 2p shift, eV": {"HSE06": 1.18, "r²SCAN": 1.17, "PBEsol": 1.03}, "parts_of_PBEsol's_shift_eV": {"initial_state": 0.55, "final_state": 0.48}, "change_eV": {"HSE06": 1.02, "r²SCAN": 1.0, "PBEsol": 0.92}, "parts_of_PBEsol's_change_eV": {"initial_state": 0.82, "final_state": 0.1}}, {"atom": "O239", "which": "4.0 Å from the defect's centre", "place": "2.9 Å into the amorphous SiO₂ from interface 2", "bonds_angstrom": {"Si175": 1.593, "Si179": 1.602}, "bond_angles_degrees": [168], "iao_charge": -0.92, "O 1s shift, eV": {"HSE06": 0.16, "r²SCAN": 0.17, "PBEsol": 0.16}, "parts_of_PBEsol's_shift_eV": {"initial_state": 0.12, "final_state": 0.04}, "change_eV": {"HSE06": -0.08, "r²SCAN": -0.07, "PBEsol": -0.06}, "parts_of_PBEsol's_change_eV": {"initial_state": -0.08, "final_state": 0.02}}], "near_atoms_angstrom": {"F263": [0.48, 0.07, -0.64], "Si5": [-0.48, -0.07, 0.64], "Si15": [0.37, -1.77, 1.99], "Si1": [-2.62, -0.78, -0.11], "Si14": [-0.72, 1.87, 1.92], "O251": [-2.34, -1.23, -1.65], "O232": [-0.41, 2.51, -1.97], "O258": [3.31, 1.33, -0.66], "O134": [-3.77, 0.33, 0.2], "Si4": [1.29, -3.51, 0.73], "O135": [-3.24, -2.02, 0.72], "O188": [2.73, -2.83, 0.39], "O239": [2.05, 1.92, -2.89], "Si175": [0.58, 2.4, -3.25], "Si26": [2.26, -1.1, 3.27], "Si22": [-2.64, 1.33, 3.17], "Si24": [-1.42, -2.46, 3.32], "Si179": [3.47, 1.55, -2.23], "O247": [-0.15, 1.33, -4.21]}, "PBEsol's initial-state changes of the near atoms' lines, with no hole, eV": {"Si5 2p": 0.82, "Si15 2p": -0.04, "Si1 2p": -0.03, "Si14 2p": 0.0, "O251 1s": 0.02, "O232 1s": -0.07, "O258 1s": -0.08, "O134 1s": 0.0, "Si4 2p": 0.01, "O135 1s": 0.03, "O188 1s": -0.01, "O239 1s": -0.08, "Si175 2p": -0.06, "Si26 2p": 0.01, "Si22 2p": 0.05, "Si24 2p": 0.04, "Si179 2p": -0.06, "O247 1s": -0.05}}], "agreement_of_the_functionals_on_the_changes": {"margin": 0.1, "all methods": {"on_each_atom's_sign": {"agree": 1, "disagree": 0, "too_close_to_tell": 1}, "on_each_pair's_order": {"agree": 1, "disagree": 0}}, "r²SCAN against HSE06": {"on_each_atom's_sign": {"agree": 1, "disagree": 0, "too_close_to_tell": 1}, "on_each_pair's_order": {"agree": 1, "disagree": 0}, "mean_difference": -0.005, "mean_absolute_difference_as_percent_of_the_mean_size": 2.7, "mean_absolute_difference_in_changes_between_atoms_as_percent_of_their_mean_size": 2.7}, "PBEsol against HSE06": {"on_each_atom's_sign": {"agree": 1, "disagree": 0, "too_close_to_tell": 1}, "on_each_pair's_order": {"agree": 1, "disagree": 0}, "mean_difference": -0.04, "mean_absolute_difference_as_percent_of_the_mean_size": 10.9, "mean_absolute_difference_in_changes_between_atoms_as_percent_of_their_mean_size": 10.9}}, "median minutes for one hole on 32 CPUs, with each functional starting from the last one's orbitals": {"PBEsol": 4.4, "r²SCAN": 5.8, "HSE06": 23.0}, "run_times": ["single points of the ground state in VASP, in PBEsol, then r²SCAN, then HSE06, 2 runs (262 atoms): 2,719 to 4,513 s each on 32 vCPUs (AMD EPYC, Intel Xeon).", "single points with a core hole in VASP, in PBEsol, then r²SCAN, then HSE06, 12 runs (262 atoms): 1,428 to 2,740 s each on 32 vCPUs (AMD EPYC, Intel Xeon)."]}